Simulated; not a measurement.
{"formula": "GdPtBi", "space_group": "F-43m", "property": "orbital make-up of the electronic states", "method": {"name": "r²SCAN+rVV10, with Löwdin's projections of the states", "program": "our DFT code", "known_error": "In our tests on 61 crystals, our DFT code and VASP agreed within 0.05 eV on a centre and 1 point on a share nine times in ten, but another choice of orbitals often changes a share by 10 to 60% of itself, and typically moves a centre by 0.1 eV, or by 0.3 for an early metal's d and 0.7 for a metal's p."}, "notes": ["Our DFT code projects the states on free atoms' orbitals, made orthogonal by Löwdin's method, and our own script averages over energy, so counts and shares are approximate.", "A shell's centre is the mean energy of the middle 80% of its filled states, over all its element's atoms, and its marks are the means around their 10% and 90% points. Its count includes its share of the bonds, so a formally empty shell has one too.", "r²SCAN puts Gd's filled 4f states about 3 eV too high, and its empty ones too low.", "Energies are from the Fermi level, and states are counted down to −12 eV, or −17 for Gd 5d, Bi 6s and Bi 6p. A shell may have gaps between its marks, so its centre is a mean and needn't be a level. Weight in a distant band can pull a mark far out, and the centre too.", "Densities of states are of both spins, and are converged to about 5%, except beside narrow peaks and in dips. Those at the Fermi level are averaged over about 0.1 eV, so beside a steep edge they take in its tail.", "The rest of the states lies in shells that aren't named, such as most elements' outer s, or in no orbital, as between the atoms. Most metals' empty p shells aren't projected on, so their neighbours' counts and shares take in part of that weight.", "The d shell of Gd is wide enough to take in part of the neighbours' states, so its weight in the filled states and at the Fermi level can be too high.", "These states are calculated without spin–orbit coupling, which would split Bi 6p, Gd 4f and Pt 5d."], "caution": "The crystal's structure or ground state is in some doubt; see the notes after the results.", "structure": {"cell": {"a": 6.711}, "sites": [["Gd", "4a", 0, 0, 0], ["Pt", "4c", 0.25, 0.25, 0.25], ["Bi", "4b", 0.5, 0.5, 0.5]], "relaxed_in": "r²SCAN+rVV10", "starting_structure": "a calculated one from the Materials Project"}, "values": {"filled_shells": {"Gd 5d": {"electrons_per_atom": 2.2, "centre_eV": -2.92, "lower_mark_eV": null, "upper_mark_eV": -0.9}, "Gd 4f": {"electrons_per_atom": 7.1, "centre_eV": -5.46, "lower_mark_eV": -5.6, "upper_mark_eV": -5.3}, "Pt 5d": {"electrons_per_atom": 9.0, "centre_eV": -3.67, "lower_mark_eV": -4.8, "upper_mark_eV": -2.3}, "Bi 6s": {"electrons_per_atom": 1.7, "centre_eV": -11.65, "lower_mark_eV": -12.0, "upper_mark_eV": -7.6}, "Bi 6p": {"electrons_per_atom": 3.5, "centre_eV": -3.27, "lower_mark_eV": -5.5, "upper_mark_eV": -1.1}}, "states_at_the_fermi_level_per_eV_per_atom": 0.009, "mean_states_per_eV_per_atom_in_ranges_from_the_fermi_level": {"−1.5 to 0 eV": 0.51, "−0.3 to 0 eV": 0.041, "0 to 0.3 eV": 0.009, "0 to 1.5 eV": 0.48}, "shares_at_the_fermi_level_percent": {"Gd 5d": 63, "Bi 6p": 21, "Gd 4f": 4, "Pt 5d": 4, "Bi 6s": 1, "the rest": 8}, "states_at_the_fermi_level_per_eV_per_atom_of_its_element": {"Gd 5d": 0.016, "Gd 4f": 0.001, "Pt 5d": 0.001, "Bi 6s": 0.0, "Bi 6p": 0.005}}, "ground_state": {"method": "r²SCAN+rVV10", "program": "our DFT code", "energy_above_hull_meV_per_atom": 0, "magnetic_order": "antiferromagnetic"}, "notes_on_the_results": {"notes": ["Part of Gd 5d lies far down, among the s bands, which pull its lower mark down to −7.5 eV, so that isn't given as a value.", "Within 1.5 eV of the Fermi level the density of states, per eV and atom and averaged over about 0.1 eV, is highest (1.45) at the upper end of that range. Within 1.5 eV of the Fermi level it is lowest (0.005) at +0.05 eV.", "The remaining notes are on the crystal's structure and ground state.", "The ground state's bands, in r²SCAN+rVV10, touch or overlap only slightly, and that functional can close a real gap.", "r²SCAN+rVV10 can choose the wrong magnetic order in a metal."]}, "run_times": {"this_property": ["Our DFT code, r²SCAN+rVV10 single point with density of states (6 atoms, 9×9×9 k-mesh, 16×16×16 k-mesh for the density of states, spin-polarised): 39 s on 16 vCPUs (AMD EPYC)."]}}